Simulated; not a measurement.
{"formula": "TlBa2Cu2AmO7", "space_group": "Pmm2", "property": "plasma frequency and Fermi velocity", "method": {"name": "r²SCAN+U (U = 3 eV on Cu)", "program": "The DFT code and BoltzTraP2 26.3.1", "known_error": "In our tests on 28 metals, its plasma frequencies missed the measured ones by 13% in the median and were mostly too high, most of all in the magnets Fe and FeSn, at 1.7 and 2.6 times the measured."}, "notes": ["BoltzTraP2 interpolated the bands from 484 irreducible k-points. The sums over the Fermi surface are at 300 K, without spin–orbit coupling, averaged over magnetic domains. The plasma frequency is Drude's, unscreened. All electrons are taken to have one mean free path λ, which isn't calculated. Correlations that make electrons heavier are left out.", "In reality an actinide's 5f bands are much changed by spin–orbit coupling and by correlation, which are left out, so these figures are only a rough guide wherever those bands reach the Fermi level.", "These figures depend on the U, and this method can leave a real Mott insulator metallic.", "These are the figures of the magnetic order that is given, and can change much with that order.", "The remaining notes are on the crystal's structure and ground state.", "Nearly all the compounds of Am from which the hull is built are copies of like elements' compounds, so a missing competing phase is likelier than usual.", "A partly filled 5f shell has several states in r²SCAN, and a calculation can end in one that is up to 0.1 eV per atom above the lowest, with another gap and another ranking of the magnetic orders. In our tests against measurement, r²SCAN bound trivalent americium too weakly, by about 0.8 eV for each Am atom, and tetravalent by 0.4. So it can make americium divalent where it really isn't.", "The ground state's moments on americium are the spins alone, without the orbital moments that spin–orbit coupling brings. In trivalent americium, the usual kind, the orbital moment cancels the spin, so americium may really have no moment.", "r²SCAN puts the filled 5f levels of americium too high and the empty ones too low, which can close a gap.", "r²SCAN+U can choose the wrong magnetic order, or give one to a crystal that really has none."], "caution": "Some of these results are doubtful; see the notes after them.", "structure": {"cell": {"a": 3.89, "b": 12.555, "c": 3.914}, "sites": [["Tl", "1a", 0, 0, 0], ["Ba", "2h", 0.5, 0.2065, 0.4403], ["Cu", "2g", 0, 0.3681, 0.9405], ["Am", "1d", 0.5, 0.5, 0.4409], ["O", "1c", 0.5, 0, 0.3296], ["O", "2g", 0, 0.166, 0.9233], ["O", "2g", 0, 0.3822, 0.4405], ["O", "2h", 0.5, 0.3827, 0.9418]], "relaxed_in": "r²SCAN+U (U = 3 eV on Cu)", "starting_structure": "a guess, made by putting other elements into another crystal's structure, with its cell estimated from like compounds, by learned potentials and a fit to DFT's volumes"}, "values": {"plasma_frequency_eV": 0.32, "rms_fermi_velocity_1e5_m_per_s": 0.9, "resistivity_times_mean_free_path_1e-16_ohm_m2": 539, "lowest_plasma_frequency_eV": 0.01, "highest_plasma_frequency_eV": 0.39, "resistivity_times_mean_free_path_along_best_axis_1e-16_ohm_m2": 357, "resistivity_times_mean_free_path_along_worst_axis_1e-16_ohm_m2": null}, "ground_state": {"method": "r²SCAN+U", "program": "dft", "energy_above_hull_meV_per_atom": 30, "magnetic_order": "antiferromagnetic"}, "notes_on_the_results": {"notes": ["The plasma frequency is 0.39 eV along a, 0.39 along c and 0.01 along b, with a root mean square of 0.32. On their own k-mesh, these sums have 0.071 states per eV and atom at the Fermi level.", "The resistivity times λ is 357 × 10⁻¹⁶ Ω m² along a, 362 along c and over 100000 along b, with a harmonic mean of 539. A product of over 999 isn't given as a value, since it is only rough, and the k-mesh's noise can make it far too low.", "A plasma frequency under 0.2 eV may be mostly the k-mesh's noise.", "In this method it has few carriers, whose number rests on a slight overlap of the bands, so these figures are only rough.", "The remaining notes are on the crystal's structure and ground state.", "The crystal comes out as a metal with its U, which suits insulators: a U favours moments, and an order of charges or orbitals that would open a gap can be missed.", "Spin–orbit coupling takes the ground state's density of states at the Fermi level from 0.11 to 0.37 per eV per atom."]}, "run_times": {"this_property": ["r²SCAN+U single point with band energies, 6 runs (26 atoms, 243 k-points, spin-polarised): from 5.7 min (bands at 320 k-points) to 41 min (bands at 242 k-points) on 16 vCPUs, summing to 1.7 h.", "BoltzTraP2, band interpolation and Boltzmann transport, 3 runs (26 atoms, 10 bands): from 3 s (75 irreducible k-points) to 4 s (484 irreducible k-points) on 4 vCPUs, summing to 11 s.", "Together these used 27 vCPU-hours."]}}